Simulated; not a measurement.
{"formula": "La2Rh", "space_group": "R-3m", "property": "relaxed structure and formation energy", "method": {"name": "r²SCAN", "program": "dft", "known_error": "On alloys and other crystals with few anions or none in our tests, it missed measured formation enthalpies by 0.05 eV per atom and volumes by 1.5% on average. Its competing phases and elements may have used any of our builds. Put on one zero, their energies agreed within 0.13 meV per atom in nine of ten, but about one magnetic run in fifty ended in another state."}, "notes": ["A learned potential took the relaxation's first steps, and DFT finished it. No distortion of lower symmetry was looked for, except any that an order of spins or orbitals brings, so the crystal may be unstable against one.", "The hull is built from a list of measured and predicted phases of these elements, in the same method. Most of those were relaxed by a learned potential and then loosely by DFT, which in a few left the potential's cell as it was.", "In our tests the cohesive energies of 22 transition metals missed by 0.4 eV per atom on average, and a compound carries its elements' errors in proportion.", "The states at the Fermi level are averaged over about 0.1 eV.", "The formation energy is relative to double hcp La and fcc Rh.", "Our list of phases has no other structure of this formula, so none was compared."], "caution": "Some of these results are doubtful; see the notes after them.", "structure": {"cell": {"a": 4.259, "c": 18.447}, "sites": [["La", "6c", 0, 0, 0.2525], ["Rh", "3a", 0, 0, 0]], "relaxed_in": "r²SCAN", "before_relaxation": {"source": "a calculated one from the Alexandria database", "space_group": "R-3m", "cell": {"a": 4.266, "c": 18.376}, "sites": [["La", "6c", 0, 0, 0.2518], ["Rh", "3a", 0, 0, 0]]}}, "values": {"formation_energy_eV_per_atom": -0.6, "energy_above_hull_meV_per_atom": 16, "cohesive_energy_eV_per_atom": 5.03, "band_gap_eV": 0.0, "states_at_fermi_level_per_eV_per_atom": 0.91, "unenhanced_sommerfeld_coefficient_mJ_per_K2_per_mol_of_atoms": 2.15, "density_g_per_cm3": 6.55, "volume_Å3_per_atom": 32.19, "magnetic_order": "ferromagnetic", "kind_of_order_is_decided_in_this_method": false, "net_moment_μB_per_formula_unit": 0.41, "dimensions_of_bonding": 3, "is_polar": false, "nearest_neighbours_Å": {"La–Rh": 2.88}, "neighbours": {"La": "3 Rh at 2.88 Å and 6 La (3 at 3.86 and 3 at 4.01 Å)", "Rh": "6 La at 2.88 Å [octahedron, angles 84 to 96°]"}, "lowest_mixture_of_other_formulas": [{"formula": "La7Rh3", "space_group": "P6_3mc", "share_of_atoms": 0.556, "formation_energy_eV_per_atom": -0.572, "structure_is_from": "the Materials Project"}, {"formula": "La5Rh3", "space_group": "P-1", "share_of_atoms": 0.444, "formation_energy_eV_per_atom": -0.67, "structure_is_from": "Alexandria"}], "energy_above_that_mixture_meV_per_atom": 16}, "notes_on_the_results": {"notes": ["The relaxed crystal is itself among the listed phases, one from Alexandria.", "The magnetic order is undecided, since the lowest states are too close to rank with confidence. DFT often gives a metal weak moments that the real one lacks, so this one's may not be real."]}, "run_times": {"relaxation_and_ground_state": ["The learned potential PET-MAD, first guess at the structure, which DFT may not use (3 atoms): 16 s on 4 vCPUs (AMD EPYC).", "r²SCAN single point, 10 runs: from 4 s (3 atoms, 320 k-points, light settings) to 12 s (3 atoms, 392 k-points, spin-polarised, light settings) on 4 vCPUs (AMD EPYC), summing to 94 s.", "r²SCAN relaxation (3 atoms, 392 k-points, spin-polarised, 4 steps): 19 s on 4 vCPUs (AMD EPYC).", "r²SCAN relaxation, 2 runs (3 atoms, 2,560 k-points, 6 steps): 27 s and 46 s (spin-polarised) on 16 vCPUs.", "r²SCAN single point with band energies (3 atoms, 2,560 k-points, bands at 264 k-points, spin-polarised): 23 s on 16 vCPUs (AMD EPYC).", "Together these used 34 vCPU-minutes."]}}